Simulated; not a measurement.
{"formula": "PtTe5", "space_group": "Cmmm", "property": "Bader charges", "method": {"name": "r²SCAN+rVV10, with Bader's analysis of the density", "program": "our DFT code", "known_error": "In our tests on over 100 crystals, our DFT code's and VASP's mean charges of an element differed by 0.01 e in the median, and by about 0.3 e at most, in perchlorates, where our DFT code's match a calculation with all the electrons."}, "notes": ["Sites are numbered by element in the order of the structure's list, and are given only where an element's atoms differ by 0.05 e or more.", "A Bader charge is not an oxidation state: in a salt it's usually smaller, and in an alloy it also counts how the atoms share the space.", "Our own script averages the atoms' charges, and gives any maximum of the density on a bond between two like atoms of a non-metal or metalloid to those atoms.", "Electrons between the atoms, as in an electride, count as an atom's unless the density has a maximum there.", "The values leave out spin–orbit coupling."], "caution": "The crystal's structure or ground state is in some doubt; see the notes after the results.", "structure": {"cell": {"a": 4.025, "b": 14.781, "c": 6.042}, "sites": [["Pt", "2a", 0, 0, 0], ["Te", "2d", 0, 0, 0.5], ["Te", "4i", 0, 0.3802, 0], ["Te", "4j", 0, 0.35, 0.5]], "relaxed_in": "r²SCAN+rVV10", "starting_structure": "a calculated one from the Alexandria database"}, "values": {"mean_charges_e": {"Pt": -0.4, "Te": 0.08}, "charges_of_unlike_sites_e": {"Te1": 0.33, "Te2": 0.13, "Te3": -0.1}, "mean_basin_volumes_Å3": {"Pt": 22.2, "Te": 31.5}}, "ground_state": {"method": "r²SCAN+rVV10", "program": "our DFT code", "energy_above_hull_meV_per_atom": 80, "magnetic_order": "none"}, "notes_on_the_results": {"notes": ["The remaining notes are on the crystal's structure and ground state.", "Another structure of this formula, one from Alexandria in space group P2/m, lies 42 meV per atom below the crystal."]}, "run_times": {"this_property": ["Our DFT code, r²SCAN+rVV10 single point with Bader charges (6 atoms, 480 k-points): 26 s on 4 vCPUs (AMD EPYC)."]}}